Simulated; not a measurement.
{"formula": "Mn6O11F", "space_group": "Cm", "property": "band gap", "method": {"name": "HSE06, without phonons or spin–orbit coupling", "program": "dft", "known_error": "In our tests on 44 magnetic insulators of 3d metals, HSE06 missed the measured gap, mostly an edge of absorption, by 0.7 eV on average, and was usually too wide."}, "notes": ["Whether the gap is direct is left open, since the calculated cell is nearly 3 copies of a smaller one, whose bands it folds together.", "HSE06 can hold up moments and open a false gap in a compound that is really a metal, as many with one d electron or a mixed valence are.", "The remaining notes are on the crystal's structure and ground state.", "r²SCAN+U can choose the wrong magnetic order, or give one to a crystal that really has none."], "caution": "The crystal's structure or ground state is in some doubt; see the notes after the results.", "values": {"band_gap_eV": 1.07, "gap_type": null, "least_direct_gap_eV": null, "sizes_of_the_largest_moments_within_atomic_spheres_μB": {"Mn": 3.21}}, "structure": {"cell": {"a": 8.601, "b": 6.198, "c": 6.994, "beta": 113.18}, "sites": [["Mn", "2a", 0, 0, 0], ["Mn", "2a", 0.0037, 0, 0.4826], ["Mn", "2a", 0.3293, 0, 0.8286], ["Mn", "2a", 0.3345, 0, 0.3191], ["Mn", "2a", 0.6525, 0, 0.6627], ["Mn", "2a", 0.6666, 0, 0.1607], ["O", "2a", 0.1064, 0, 0.2809], ["O", "2a", 0.23, 0, 0.0267], ["O", "2a", 0.4297, 0, 0.6209], ["O", "2a", 0.5665, 0, 0.3666], ["O", "2a", 0.7645, 0, 0.9571], ["O", "4b", -0.0026, 0.3052, 0.9918], ["O", "4b", 0.1652, 0.1963, 0.6635], ["O", "4b", 0.3307, 0.3049, 0.3221], ["F", "2a", 0.8866, 0, 0.6941]], "relaxed_in": "r²SCAN+U (U = 1.7 eV on Mn)", "starting_structure": "a calculated one from the Materials Project"}, "ground_state": {"method": "r²SCAN+U", "program": "dft", "energy_above_hull_meV_per_atom": 30, "band_gap_eV": 0.19, "magnetic_order": "ferrimagnetic", "kind_of_order_is_decided_in_this_method": false}, "notes_on_the_results": {"notes": ["The remaining notes are on the crystal's structure and ground state.", "Another structure of this formula, one from the Materials Project in space group Amm2, lies 5 meV per atom below the crystal.", "The magnetic order is undecided, since the runs disagree on how the lowest states rank.", "Against the structure on which the magnetic orders were first compared, the lowest one's relaxation shifts atoms by up to 0.08 Å."]}, "run_times": {"this_property": ["HSE06 single point with band energies, 2 runs (18 atoms, 45 k-points, spin-polarised): 53 s (bands at 5 k-points) and 63 s (bands at 9 k-points) on 16 vCPUs."]}}